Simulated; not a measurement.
{"series": "the dangling bond left at site 104 in a stack of HfO₂/SiO₂ on Si(001), and in stacks of the same bonding, by the channel's share of Ge", "what_changes": "the channel's share of Ge", "about": "These values are gathered from the members' own records, and the series may have further members that aren't given here. A pair of members is compared in the methods that have both. The methods disagree on it if two put it in opposite orders, each by more than any stated margin, and it's otherwise too close to tell if one is within that margin. Signs are counted likewise. A percentage is null where the mean size is within the margin. Agreement between methods doesn't show that they're right.", "quantities": [{"quantity": "the level +1/0, in eV over the valence edge that each member names", "methods_and_checks": ["Plane-wave PAW DFT, with waves that fade out about a cutoff of 510 eV and end at 561, the one k-point (¼, ¼, ¼) and 0.01 eV of Gaussian smearing. The meta-GGA r²SCAN and the screened hybrid HSE06 each relaxed all the atoms, at a fixed lattice. Each cell is a periodic stack of 200 to 350 atoms or so, and a charge's images are corrected for in a model of layered dielectrics. Each charge has the lowest form that a search found near that site with the charge kept at the defect. Where a level lies outside the stack's gap, one of its charges is only metastable, and may lie several eV over a form that gives its carrier to the bands. A layer's band edges are calculated apart, in the same functional on a k-mesh, and lined up by the potential at its inner atoms. They are the bulk material's, and lack a thin layer's confinement, though a monolayer's are those of the lone sheet. A crystal's have r²SCAN's shift from spin–orbit coupling, which nothing else has, and a glass's lie in the tails of its bands. Against 10 measured levels of dangling bonds at Si and SiC under SiO₂, HSE06 was 0.58 eV off on average (28% of the gap). That failed our check, as it did no better between like cases than predicting no change. On Si its +1/0 levels were on average 0.31 eV too low (28%), and its 0/−1 levels 0.13 eV too high (12%). On SiC those of a C adatom over a second-layer C, which may not be the measured centre, were 2.01 eV too high (62%). Against 46 measured levels of main-group defects in bulk crystals, placed in the middle of such stacks' channels, HSE06 gave a value for 43, and was 0.13 eV off on average (7% of the gap). That missed our marks, but beat predicting no change between like cases. Against 24 measured levels of transition metals placed likewise, HSE06 was 0.18 eV off on average (13% of the gap). That passed our check. Against 9 measured levels in insulators, which are less surely assigned, HSE06 gave a value for 7, and was 0.54 eV off on average (8% of the insulator's calculated gap), mostly too low. That missed our marks, but beat predicting no change between like cases. Against 36 measured valence offsets at insulators, HSE06 was 0.73 eV off on average (36% of their size), mostly too low. That missed our marks, but beat predicting no change between like cases. HSE06's isotropic hyperfine couplings were a median of 22% from 9 measured ones. That missed our marks, but beat predicting no change between like cases."], "members": [{"member": "0%: a dangling bond on Si, backed by three Si, 0.6 Å into the Si from interface 1, the upper (001) face of Si under SiO₂ (at H104), from the valence edge of Si", "HSE06": -0.01, "HISS": 0.06, "TASK": -0.33, "r²SCAN": -0.15}, {"member": "25%: a dangling bond on Si, backed by two Si and one Ge, 0.5 Å into the Si₀.₇₅Ge₀.₂₅ from interface 1, the upper (001) face of Si₀.₇₅Ge₀.₂₅ under SiO₂ (at H104), from the valence edge of Si₀.₇₅Ge₀.₂₅", "HSE06": -0.08, "HISS": -0.05, "TASK": -0.45, "r²SCAN": -0.27}, {"member": "50%: a dangling bond on Si, backed by two Si and one Ge, 0.6 Å into the Si₀.₅Ge₀.₅ from interface 1, the upper (001) face of Si₀.₅Ge₀.₅ under SiO₂ (at H104), from the valence edge of Si₀.₅Ge₀.₅"}]}, {"quantity": "the level 0/−1, in eV over the valence edge that each member names", "methods_and_checks": ["Plane-wave PAW DFT, with waves that fade out about a cutoff of 510 eV and end at 561, the one k-point (¼, ¼, ¼) and 0.01 eV of Gaussian smearing. The meta-GGA r²SCAN and the screened hybrid HSE06 each relaxed all the atoms, at a fixed lattice. Each cell is a periodic stack of 200 to 350 atoms or so, and a charge's images are corrected for in a model of layered dielectrics. Each charge has the lowest form that a search found near that site with the charge kept at the defect. Where a level lies outside the stack's gap, one of its charges is only metastable, and may lie several eV over a form that gives its carrier to the bands. A layer's band edges are calculated apart, in the same functional on a k-mesh, and lined up by the potential at its inner atoms. They are the bulk material's, and lack a thin layer's confinement, though a monolayer's are those of the lone sheet. A crystal's have r²SCAN's shift from spin–orbit coupling, which nothing else has, and a glass's lie in the tails of its bands. Against 10 measured levels of dangling bonds at Si and SiC under SiO₂, HSE06 was 0.58 eV off on average (28% of the gap). That failed our check, as it did no better between like cases than predicting no change. On Si its +1/0 levels were on average 0.31 eV too low (28%), and its 0/−1 levels 0.13 eV too high (12%). On SiC those of a C adatom over a second-layer C, which may not be the measured centre, were 2.01 eV too high (62%). Against 46 measured levels of main-group defects in bulk crystals, placed in the middle of such stacks' channels, HSE06 gave a value for 43, and was 0.13 eV off on average (7% of the gap). That missed our marks, but beat predicting no change between like cases. Against 24 measured levels of transition metals placed likewise, HSE06 was 0.18 eV off on average (13% of the gap). That passed our check. Against 9 measured levels in insulators, which are less surely assigned, HSE06 gave a value for 7, and was 0.54 eV off on average (8% of the insulator's calculated gap), mostly too low. That missed our marks, but beat predicting no change between like cases. Against 36 measured valence offsets at insulators, HSE06 was 0.73 eV off on average (36% of their size), mostly too low. That missed our marks, but beat predicting no change between like cases. HSE06's isotropic hyperfine couplings were a median of 22% from 9 measured ones. That missed our marks, but beat predicting no change between like cases."], "members": [{"member": "0%: a dangling bond on Si, backed by three Si, 0.6 Å into the Si from interface 1, the upper (001) face of Si under SiO₂ (at H104), from the valence edge of Si", "HSE06": 0.82, "HISS": 1.16, "TASK": 0.51, "r²SCAN": 0.57}, {"member": "25%: a dangling bond on Si, backed by two Si and one Ge, 0.5 Å into the Si₀.₇₅Ge₀.₂₅ from interface 1, the upper (001) face of Si₀.₇₅Ge₀.₂₅ under SiO₂ (at H104), from the valence edge of Si₀.₇₅Ge₀.₂₅", "HSE06": 0.57, "HISS": 0.9, "TASK": 0.31, "r²SCAN": 0.34}, {"member": "50%: a dangling bond on Si, backed by two Si and one Ge, 0.6 Å into the Si₀.₅Ge₀.₅ from interface 1, the upper (001) face of Si₀.₅Ge₀.₅ under SiO₂ (at H104), from the valence edge of Si₀.₅Ge₀.₅", "HSE06": 0.3, "HISS": 0.61, "TASK": 0.07, "r²SCAN": 0.1}], "agreement": {"margin": 0.05, "HISS against HSE06": {"on_each_member's_sign": {"agree": 3, "disagree": 0}, "on_each_pair's_order": {"agree": 3, "disagree": 0}, "mean_difference": 0.327, "mean_absolute_difference_as_percent_of_the_mean_size": 58.0, "mean_absolute_difference_in_changes_between_members_as_percent_of_their_mean_size": 5.8}, "TASK against HSE06": {"on_each_member's_sign": {"agree": 3, "disagree": 0}, "on_each_pair's_order": {"agree": 3, "disagree": 0}, "mean_difference": -0.267, "mean_absolute_difference_as_percent_of_the_mean_size": 47.3, "mean_absolute_difference_in_changes_between_members_as_percent_of_their_mean_size": 15.4}, "r²SCAN against HSE06": {"on_each_member's_sign": {"agree": 3, "disagree": 0}, "on_each_pair's_order": {"agree": 3, "disagree": 0}, "mean_difference": -0.227, "mean_absolute_difference_as_percent_of_the_mean_size": 40.2, "mean_absolute_difference_in_changes_between_members_as_percent_of_their_mean_size": 9.6}}}, {"quantity": "the formation energy of charge +1, in eV, from the site with its H, with atoms exchanged with their elements and the Fermi level at the valence edge that each member names", "methods_and_checks": ["Plane-wave PAW DFT, with waves that fade out about a cutoff of 510 eV and end at 561, the one k-point (¼, ¼, ¼) and 0.01 eV of Gaussian smearing. The meta-GGA r²SCAN and the screened hybrid HSE06 each relaxed all the atoms, at a fixed lattice. Each cell is a periodic stack of 200 to 350 atoms or so, and a charge's images are corrected for in a model of layered dielectrics. Each charge has the lowest form that a search found near that site with the charge kept at the defect. Where a level lies outside the stack's gap, one of its charges is only metastable, and may lie several eV over a form that gives its carrier to the bands. A layer's band edges are calculated apart, in the same functional on a k-mesh, and lined up by the potential at its inner atoms. They are the bulk material's, and lack a thin layer's confinement, though a monolayer's are those of the lone sheet. A crystal's have r²SCAN's shift from spin–orbit coupling, which nothing else has, and a glass's lie in the tails of its bands. Against 10 measured levels of dangling bonds at Si and SiC under SiO₂, HSE06 was 0.58 eV off on average (28% of the gap). That failed our check, as it did no better between like cases than predicting no change. On Si its +1/0 levels were on average 0.31 eV too low (28%), and its 0/−1 levels 0.13 eV too high (12%). On SiC those of a C adatom over a second-layer C, which may not be the measured centre, were 2.01 eV too high (62%). Against 46 measured levels of main-group defects in bulk crystals, placed in the middle of such stacks' channels, HSE06 gave a value for 43, and was 0.13 eV off on average (7% of the gap). That missed our marks, but beat predicting no change between like cases. Against 24 measured levels of transition metals placed likewise, HSE06 was 0.18 eV off on average (13% of the gap). That passed our check. Against 9 measured levels in insulators, which are less surely assigned, HSE06 gave a value for 7, and was 0.54 eV off on average (8% of the insulator's calculated gap), mostly too low. That missed our marks, but beat predicting no change between like cases. Against 36 measured valence offsets at insulators, HSE06 was 0.73 eV off on average (36% of their size), mostly too low. That missed our marks, but beat predicting no change between like cases. HSE06's isotropic hyperfine couplings were a median of 22% from 9 measured ones. That missed our marks, but beat predicting no change between like cases."], "members": [{"member": "0%: a dangling bond on Si, backed by three Si, 0.6 Å into the Si from interface 1, the upper (001) face of Si under SiO₂ (at H104), from the valence edge of Si", "HSE06": 1.2, "HISS": 1.18, "r²SCAN": 1.27}, {"member": "25%: a dangling bond on Si, backed by two Si and one Ge, 0.5 Å into the Si₀.₇₅Ge₀.₂₅ from interface 1, the upper (001) face of Si₀.₇₅Ge₀.₂₅ under SiO₂ (at H104), from the valence edge of Si₀.₇₅Ge₀.₂₅", "HSE06": 1.28, "HISS": 1.3, "r²SCAN": 1.4}, {"member": "50%: a dangling bond on Si, backed by two Si and one Ge, 0.6 Å into the Si₀.₅Ge₀.₅ from interface 1, the upper (001) face of Si₀.₅Ge₀.₅ under SiO₂ (at H104), from the valence edge of Si₀.₅Ge₀.₅", "HSE06": 1.4, "HISS": 1.47, "r²SCAN": 1.49}], "agreement": {"margin": 0.05, "all methods": {"on_each_member's_sign": {"agree": 3, "disagree": 0}, "on_each_pair's_order": {"agree": 3, "disagree": 0}}, "HISS against HSE06": {"on_each_member's_sign": {"agree": 3, "disagree": 0}, "on_each_pair's_order": {"agree": 3, "disagree": 0}, "mean_difference": 0.0233, "mean_absolute_difference_as_percent_of_the_mean_size": 2.8, "mean_absolute_difference_in_changes_between_members_as_percent_of_their_mean_size": 45.0}, "r²SCAN against HSE06": {"on_each_member's_sign": {"agree": 3, "disagree": 0}, "on_each_pair's_order": {"agree": 3, "disagree": 0}, "mean_difference": 0.0933, "mean_absolute_difference_as_percent_of_the_mean_size": 7.2, "mean_absolute_difference_in_changes_between_members_as_percent_of_their_mean_size": 25.0}}}, {"quantity": "the formation energy of charge 0, in eV, from the site with its H, with atoms exchanged with their elements", "methods_and_checks": ["Plane-wave PAW DFT, with waves that fade out about a cutoff of 510 eV and end at 561, the one k-point (¼, ¼, ¼) and 0.01 eV of Gaussian smearing. The meta-GGA r²SCAN and the screened hybrid HSE06 each relaxed all the atoms, at a fixed lattice. Each cell is a periodic stack of 200 to 350 atoms or so, and a charge's images are corrected for in a model of layered dielectrics. Each charge has the lowest form that a search found near that site with the charge kept at the defect. Where a level lies outside the stack's gap, one of its charges is only metastable, and may lie several eV over a form that gives its carrier to the bands. A layer's band edges are calculated apart, in the same functional on a k-mesh, and lined up by the potential at its inner atoms. They are the bulk material's, and lack a thin layer's confinement, though a monolayer's are those of the lone sheet. A crystal's have r²SCAN's shift from spin–orbit coupling, which nothing else has, and a glass's lie in the tails of its bands. Against 10 measured levels of dangling bonds at Si and SiC under SiO₂, HSE06 was 0.58 eV off on average (28% of the gap). That failed our check, as it did no better between like cases than predicting no change. On Si its +1/0 levels were on average 0.31 eV too low (28%), and its 0/−1 levels 0.13 eV too high (12%). On SiC those of a C adatom over a second-layer C, which may not be the measured centre, were 2.01 eV too high (62%). Against 46 measured levels of main-group defects in bulk crystals, placed in the middle of such stacks' channels, HSE06 gave a value for 43, and was 0.13 eV off on average (7% of the gap). That missed our marks, but beat predicting no change between like cases. Against 24 measured levels of transition metals placed likewise, HSE06 was 0.18 eV off on average (13% of the gap). That passed our check. Against 9 measured levels in insulators, which are less surely assigned, HSE06 gave a value for 7, and was 0.54 eV off on average (8% of the insulator's calculated gap), mostly too low. That missed our marks, but beat predicting no change between like cases. Against 36 measured valence offsets at insulators, HSE06 was 0.73 eV off on average (36% of their size), mostly too low. That missed our marks, but beat predicting no change between like cases. HSE06's isotropic hyperfine couplings were a median of 22% from 9 measured ones. That missed our marks, but beat predicting no change between like cases."], "members": [{"member": "0%: a dangling bond on Si, backed by three Si, 0.6 Å into the Si from interface 1, the upper (001) face of Si under SiO₂ (at H104), from the valence edge of Si", "HSE06": 1.19, "HISS": 1.24, "r²SCAN": 1.12}, {"member": "25%: a dangling bond on Si, backed by two Si and one Ge, 0.5 Å into the Si₀.₇₅Ge₀.₂₅ from interface 1, the upper (001) face of Si₀.₇₅Ge₀.₂₅ under SiO₂ (at H104), from the valence edge of Si₀.₇₅Ge₀.₂₅", "HSE06": 1.2, "HISS": 1.26, "r²SCAN": 1.14}, {"member": "50%: a dangling bond on Si, backed by two Si and one Ge, 0.6 Å into the Si₀.₅Ge₀.₅ from interface 1, the upper (001) face of Si₀.₅Ge₀.₅ under SiO₂ (at H104), from the valence edge of Si₀.₅Ge₀.₅", "HSE06": 1.19, "HISS": 1.25, "r²SCAN": 1.13}], "agreement": {"margin": 0.05, "all methods": {"on_each_member's_sign": {"agree": 3, "disagree": 0}, "on_each_pair's_order": {"agree": 0, "disagree": 0, "too_close_to_tell": 3}}, "HISS against HSE06": {"on_each_member's_sign": {"agree": 3, "disagree": 0}, "on_each_pair's_order": {"agree": 0, "disagree": 0, "too_close_to_tell": 3}, "mean_difference": 0.0567, "mean_absolute_difference_as_percent_of_the_mean_size": 4.7, "mean_absolute_difference_in_changes_between_members_as_percent_of_their_mean_size": null}, "r²SCAN against HSE06": {"on_each_member's_sign": {"agree": 3, "disagree": 0}, "on_each_pair's_order": {"agree": 0, "disagree": 0, "too_close_to_tell": 3}, "mean_difference": -0.0633, "mean_absolute_difference_as_percent_of_the_mean_size": 5.3, "mean_absolute_difference_in_changes_between_members_as_percent_of_their_mean_size": null}}}, {"quantity": "the formation energy of charge −1, in eV, from the site with its H, with atoms exchanged with their elements and the Fermi level at the valence edge that each member names", "methods_and_checks": ["Plane-wave PAW DFT, with waves that fade out about a cutoff of 510 eV and end at 561, the one k-point (¼, ¼, ¼) and 0.01 eV of Gaussian smearing. The meta-GGA r²SCAN and the screened hybrid HSE06 each relaxed all the atoms, at a fixed lattice. Each cell is a periodic stack of 200 to 350 atoms or so, and a charge's images are corrected for in a model of layered dielectrics. Each charge has the lowest form that a search found near that site with the charge kept at the defect. Where a level lies outside the stack's gap, one of its charges is only metastable, and may lie several eV over a form that gives its carrier to the bands. A layer's band edges are calculated apart, in the same functional on a k-mesh, and lined up by the potential at its inner atoms. They are the bulk material's, and lack a thin layer's confinement, though a monolayer's are those of the lone sheet. A crystal's have r²SCAN's shift from spin–orbit coupling, which nothing else has, and a glass's lie in the tails of its bands. Against 10 measured levels of dangling bonds at Si and SiC under SiO₂, HSE06 was 0.58 eV off on average (28% of the gap). That failed our check, as it did no better between like cases than predicting no change. On Si its +1/0 levels were on average 0.31 eV too low (28%), and its 0/−1 levels 0.13 eV too high (12%). On SiC those of a C adatom over a second-layer C, which may not be the measured centre, were 2.01 eV too high (62%). Against 46 measured levels of main-group defects in bulk crystals, placed in the middle of such stacks' channels, HSE06 gave a value for 43, and was 0.13 eV off on average (7% of the gap). That missed our marks, but beat predicting no change between like cases. Against 24 measured levels of transition metals placed likewise, HSE06 was 0.18 eV off on average (13% of the gap). That passed our check. Against 9 measured levels in insulators, which are less surely assigned, HSE06 gave a value for 7, and was 0.54 eV off on average (8% of the insulator's calculated gap), mostly too low. That missed our marks, but beat predicting no change between like cases. Against 36 measured valence offsets at insulators, HSE06 was 0.73 eV off on average (36% of their size), mostly too low. That missed our marks, but beat predicting no change between like cases. HSE06's isotropic hyperfine couplings were a median of 22% from 9 measured ones. That missed our marks, but beat predicting no change between like cases."], "members": [{"member": "0%: a dangling bond on Si, backed by three Si, 0.6 Å into the Si from interface 1, the upper (001) face of Si under SiO₂ (at H104), from the valence edge of Si", "HSE06": 2.0, "HISS": 2.4, "r²SCAN": 1.69}, {"member": "25%: a dangling bond on Si, backed by two Si and one Ge, 0.5 Å into the Si₀.₇₅Ge₀.₂₅ from interface 1, the upper (001) face of Si₀.₇₅Ge₀.₂₅ under SiO₂ (at H104), from the valence edge of Si₀.₇₅Ge₀.₂₅", "HSE06": 1.77, "HISS": 2.15, "r²SCAN": 1.48}, {"member": "50%: a dangling bond on Si, backed by two Si and one Ge, 0.6 Å into the Si₀.₅Ge₀.₅ from interface 1, the upper (001) face of Si₀.₅Ge₀.₅ under SiO₂ (at H104), from the valence edge of Si₀.₅Ge₀.₅", "HSE06": 1.49, "HISS": 1.87, "r²SCAN": 1.23}], "agreement": {"margin": 0.05, "all methods": {"on_each_member's_sign": {"agree": 3, "disagree": 0}, "on_each_pair's_order": {"agree": 3, "disagree": 0}}, "HISS against HSE06": {"on_each_member's_sign": {"agree": 3, "disagree": 0}, "on_each_pair's_order": {"agree": 3, "disagree": 0}, "mean_difference": 0.387, "mean_absolute_difference_as_percent_of_the_mean_size": 22.1, "mean_absolute_difference_in_changes_between_members_as_percent_of_their_mean_size": 3.9}, "r²SCAN against HSE06": {"on_each_member's_sign": {"agree": 3, "disagree": 0}, "on_each_pair's_order": {"agree": 3, "disagree": 0}, "mean_difference": -0.287, "mean_absolute_difference_as_percent_of_the_mean_size": 16.3, "mean_absolute_difference_in_changes_between_members_as_percent_of_their_mean_size": 9.8}}}]}